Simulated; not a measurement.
{"formula": "YPt7Bi2P2", "space_group": "I4/mmm", "property": "Bader charges", "method": {"name": "r²SCAN, with Bader's analysis of the density", "program": "our DFT code", "known_error": "In our tests on over 100 crystals, our DFT code's and VASP's mean charges of an element differed by 0.01 e in the median, and by about 0.3 e at most, in perchlorates, where our DFT code's match a calculation with all the electrons."}, "notes": ["Sites are numbered by element in the order of the structure's list, and are given only where an element's atoms differ by 0.05 e or more.", "A Bader charge is not an oxidation state: in a salt it's usually smaller, and in an alloy it also counts how the atoms share the space.", "Our own script averages the atoms' charges, and gives any maximum of the density on a bond between two like atoms of a non-metal or metalloid to those atoms.", "Electrons between the atoms, as in an electride, count as an atom's unless the density has a maximum there.", "The values leave out spin–orbit coupling."], "structure": {"cell": {"a": 3.994, "c": 29.431}, "sites": [["Y", "2a", 0, 0, 0], ["Pt", "2b", 0, 0, 0.5], ["Pt", "4e", 0, 0, 0.3058], ["Pt", "8g", 0, 0.5, 0.0738], ["Bi", "4e", 0, 0, 0.21], ["P", "4e", 0, 0, 0.383]], "relaxed_in": "r²SCAN", "starting_structure": "a calculated one from the Alexandria database"}, "values": {"mean_charges_e": {"Y": 1.81, "Pt": -0.53, "Bi": 0.68, "P": 0.29}, "charges_of_unlike_sites_e": {"Pt1": -0.75, "Pt2": -0.71, "Pt3": -0.4}, "mean_basin_volumes_Å3": {"Y": 12.1, "Pt": 20.6, "Bi": 24.2, "P": 15.0}}, "ground_state": {"method": "r²SCAN", "program": "our DFT code", "energy_above_hull_meV_per_atom": 0, "magnetic_order": "none"}, "run_times": {"this_property": ["Our DFT code, r²SCAN single point with Bader charges (12 atoms, 400 k-points): 26 s on 4 vCPUs (AMD EPYC)."]}}